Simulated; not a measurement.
{"formula": "TiFeRhGa", "space_group": "F-43m", "property": "surface energy and work function", "of": {"face": "(1 1 0)", "termination": "TiFeRhGa, with TiFeRhGa at 2.10 Å beneath it as cut"}, "method": {"name": "r²SCAN on a slab", "program": "dft", "known_error": "In our r²SCAN tests on four faces of Fe and Ni, work functions were 0.25 to 1.0 eV too low, and Fe's mean surface energy matched measurement; other magnets' are untested."}, "notes": ["The slab was started in the crystal's magnetic order, and no other was tried at the face.", "The surface stress is rough: in our test on one face of a metal, it went from 0.8 to 1.9 N/m with the mesh and the thickness.", "The moments are sizes, for each element's outermost atoms, however deep those lie. Each is within a sphere whose radius is about 0.4 of its atom's shortest bond, so a change in that bond at the face changes the value by that alone.", "The cut breaks 16.0 Fe–Rh (2.97 Å), 16.0 Ti–Ga (2.97 Å), 8.0 Fe–Ga (2.57 Å), 8.0 Rh–Ga (2.57 Å), 8.0 Ti–Fe (2.57 Å) and 8.0 Ti–Rh (2.57 Å) bonds per nm², for the two new faces together.", "The slab is bare and stoichiometric. A learned potential (PET-OMat) chose its cut and starting positions, from which r²SCAN relaxed it. A reconstruction may have been missed, and no other thickness was tried.", "The remaining notes are on the crystal's structure and ground state.", "r²SCAN puts the magnetic metals Cr, Fe and Co too low in energy beside many of their compounds, so one that has been made can seem unstable, most of all where that element is among its competing phases.", "r²SCAN can give a metal moments that are too large, or that the real one lacks, and can choose the wrong order."], "caution": "Some of these results are doubtful; see the notes after them.", "values": {"surface_energy_J_per_m2": 2.14, "work_function_eV": 4.6, "tensile_surface_stress_averaged_over_directions_N_per_m": 0.9, "outer_atoms_move_out_from_slab_middle_A": {"Ga": 0.14, "Fe": 0.05, "Rh": -0.06, "Ti": -0.04}, "moment_within_spheres_of_topmost_atoms_μB": {"Fe": 2.67}, "their_moment_within_spheres_in_the_crystal_μB": {"Fe": 0.93}}, "structure": {"cell": {"a": 5.943}, "sites": [["Ti", "4a", 0, 0, 0], ["Fe", "4c", 0.25, 0.25, 0.25], ["Rh", "4d", 0.75, 0.75, 0.75], ["Ga", "4b", 0.5, 0.5, 0.5]], "relaxed_in": "r²SCAN", "starting_structure": "a calculated one from the Open Quantum Materials Database", "slab": {"atoms": 40, "thickness_A": 10.5, "surface_cell": {"a": 7.28, "b": 7.28, "gamma": 109.5}}}, "ground_state": {"method": "r²SCAN", "program": "dft", "energy_above_hull_meV_per_atom": 26, "magnetic_order": "antiferromagnetic"}, "notes_on_the_results": {"notes": ["Those differ slightly, which adds to the error of any difference between the runs, and can by itself fail a check."]}, "run_times": {"this_property": ["The learned potential PET-OMat, first guess at the structure, which DFT may not use (8 atoms): 7 s on 4 vCPUs (AMD EPYC).", "The learned potential PET-OMat, screening and relaxations of candidate slabs, 3 runs (at most 96 atoms): from 22 s (1 face) to 46 s (7 faces) on 16 vCPUs, summing to 95 s.", "r²SCAN relaxation in a fixed cell, 2 runs (spin-polarised, cell with vacuum): 2.8 min (32 atoms, 45 k-points, 8 steps) and 3.1 min (40 atoms, 25 k-points, 7 steps) on 16 vCPUs (Intel Xeon).", "r²SCAN single point, 6 runs (spin-polarised): from 90 s (16 atoms, 169 k-points, cell with vacuum) to 3.9 min (8 atoms, 2,002 k-points) on 16 vCPUs (Intel Xeon), summing to 17 min.", "r²SCAN relaxation in a fixed cell, with its SCF unconverged (16 atoms, 81 k-points, spin-polarised, cell with vacuum): 4.0 min on 16 vCPUs (Intel Xeon).", "r²SCAN relaxation in a fixed cell (16 atoms, 81 k-points, spin-polarised, cell with vacuum, 4 steps): 13 min on 16 vCPUs (Intel Xeon).", "Together these used 11 vCPU-hours.", "These runs were for 3 cuts of its faces together."]}}